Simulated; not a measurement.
{"material": "CuSe₂ on Si(111)", "family": "metallic compounds on silicon and germanium", "design": {"semiconductor": "Si", "face": "(111)", "contact": "CuSe2"}, "name": "CuSe₂ on Si(111)", "semiconductor": "Si", "semiconductor_face": "(111)", "contact": "CuSe2", "contact_structure": "relaxed from COD 4105298", "contact_space_group": "Pnnm", "spin": "none, so any magnetic order is left out", "terminating_element": null, "segregated_element": null, "method": "Periodic cells of alternating semiconductor and contact, each with two interfaces and its own orientation of the contact, which takes the strain. The learned potential PET-MAD chose each cell's endings and arrangement. Our DFT code then relaxed all but the semiconductor's middle in r²SCAN (PAW, 480 eV). That build's own runs of the bulk crystals set its energies and levels against tables of the crystals' lattices, energies of formation and HSE06 band edges. Those tables and the comparison with measurements were made beforehand, with older builds of our DFT code. The potential searched cell 1 twice, on slabs with 6 and with 12 Å of the contact, and the first structure was kept unless the second was over 0.02 J/m² lower by that potential. A barrier joins r²SCAN's Fermi level to the bulk's HSE06 band edges through the electrostatic potential in that middle, with spin–orbit coupling in the valence edge. It and the interface energy are means of the cell's two interfaces. The interface energy is against the bulk semiconductor and the strained contact, whose strain energy is the learned potential's, at the chemical potentials given, which are in the middle of any range that is left free, and against the pure element for any added atoms. That with no reservoir has each cell at the potentials that favour it least, of those that the two crystals allow. A relaxation has settled once its forces are under 0.12 eV/Å and the next step promises under 0.03 eV, or once they are under 0.35 eV/Å and two steps have gained under 0.03 eV.", "check_against_measurements": {"summary": "This method failed its comparison with measurements on such contacts. Against published barriers of 12 compound contacts on Si and Ge, half of them sputtered nitrides and most with one reading, it was 0.30 eV off (root mean square). The difference between two contacts was 0.36 eV off, which is worse than the 0.26 eV of predicting none, and had the right sign in only 7 of 18 pairs that differ by 0.2 eV or more. Three of the nitrides, including the worst miss, had an amorphous layer at the interface, which the calculation lacks, but it fails without them too. SiGe and interface energies are unchecked. So these values are this method's, and aren't known to be a real contact's.", "properties": {}}, "notes": ["every interface is clean and at 0 K; the search lets the outer 3 to 4 Å of each crystal mix, which for a reactive metal can take up most or all of the contact, as that may be only 11 Å thick", "the search is short and can miss the lowest arrangement, and the barriers have no image lowering or band bending", "the k-mesh is shifted to leave out the zone's centre, so states at a band's very edge aren't sampled; a negative barrier means that the Fermi level lies in the band, and its size is rough", "VASP supplied the band edges' small steps from the k-mesh to the true extrema, and the spin–orbit shift"], "caution": "Some of these results are doubtful; see the notes after them.", "electron_barrier_eV": 0.57, "hole_barrier_eV": 0.55, "hse06_band_gap_eV": 1.12, "interface_energy_J_per_m2": -0.15, "interface_energy_with_no_reservoir_J_per_m2": -0.12, "values_are": "means over the cells", "cells_without_a_result": 0, "barrier_standard_error_eV": 0.11, "barrier_standard_error_is": "from these cells' scatter", "chemical_potentials_against_the_elements_eV": {"Si": 0.0, "Cu": -0.2, "Se": -0.1}, "cells": [{"contact_face": "(101)", "contact_strains_percent": [6.0, -6.8], "area_angstrom2": 76.9, "formula": "Cu16Se35Si98", "electron_barrier_eV": 0.46, "hole_barrier_eV": 0.66, "interface_energy_J_per_m2": -0.24, "rough_electron_barriers_at_the_semiconductors_upper_and_lower_faces_from_the_field_in_its_middle_eV": [0.36, 0.57], "k_mesh": [4, 2, 1], "largest_force_eV_per_angstrom": 0.072, "relaxation_settled": true, "thickest_mixed_layer_angstrom": 0.7, "contact_atoms": 51, "contact_atoms_over_3.6_angstrom_from_the_semiconductors": 35, "structure_from_the_learned_potential": {"lattice_angstrom": [[0.0, 6.662, 0.0], [-11.539, 0.0, 0.0], [1.78, 3.082, 40.547]], "species": ["Se", "Se", "Se", "Se", "Cu", "Cu", "Cu", "Cu", "Se", "Se", "Se", "Se", "Se", "Se", "Si", "Si", "Si", "Si", "Si", "Si", "Si", "Si", "Si", "Si", "Si", "Si", "Si", "Si", "Si", "Si", "Si", "Si", "Si", "Si", "Si", "Si", "Si", "Si", "Si", "Si", "Si", "Si", "Si", "Si", "Si", "Si", "Si", "Si", "Si", "Si", "Si", "Si", "Si", "Si", "Si", "Si", "Si", "Si", "Si", "Si", "Si", "Si", "Si", "Si", "Si", "Si", "Si", "Si", "Si", "Si", "Si", "Si", "Si", "Si", "Si", "Si", "Si", "Si", "Si", "Si", "Si", "Si", "Si", "Si", "Si", "Si", "Si", "Si", "Si", "Si", "Si", "Si", "Si", "Si", "Si", "Si", "Si", "Si", "Si", "Si", "Si", "Si", "Si", "Si", "Si", "Si", "Si", "Si", "Si", "Si", "Si", "Se", "Se", "Se", "Se", "Se", "Si", "Se", "Se", "Se", "Se", "Se", "Cu", "Cu", "Cu", "Cu", "Se", "Se", "Se", "Se", "Se", "Se", "Se", "Cu", "Cu", "Cu", "Cu", "Se", "Se", "Se", "Se", "Se", "Se", "Se", "Se", "Cu", "Cu", "Cu", "Cu"], "cartesian_positions_angstrom": [[-11.282, 0.536, -16.622], [-5.495, 0.61, -16.637], [-1.045, 3.918, -16.62], [-6.989, 3.976, -16.612], [-0.12, 4.466, -14.395], [-7.623, 4.344, -14.29], [-5.711, 1.064, -14.26], [-1.872, 1.207, -13.862], [-9.607, 5.561, -13.758], [-3.843, 2.425, -13.702], [-2.108, 5.575, -13.681], [-11.328, 2.202, -13.679], [-7.794, 2.052, -13.69], [-5.629, 5.45, -13.629], [-9.61, 5.542, -11.46], [-3.836, 2.246, -11.418], [-1.921, 5.579, -11.404], [-11.512, 2.251, -11.398], [-7.679, 2.21, -11.415], [-5.76, 5.556, -11.362], [-11.518, 6.675, -10.635], [-1.91, 3.35, -10.617], [-7.701, 6.657, -10.619], [-3.839, 0.025, -10.597], [-9.587, 3.344, -10.608], [-5.764, 3.329, -10.601], [-11.529, 6.663, -8.271], [-1.914, 3.336, -8.259], [-9.604, 3.337, -8.253], [-3.84, 6.674, -8.246], [-7.695, 6.659, -8.259], [-5.765, 3.327, -8.248], [-11.531, 4.446, -7.462], [-1.91, 1.114, -7.461], [-3.84, 4.445, -7.462], [-9.613, 1.114, -7.462], [-5.771, 1.108, -7.457], [-7.685, 4.443, -7.456], [-5.77, 1.11, -5.104], [-7.693, 4.442, -5.104], [-1.923, 1.11, -5.104], [-3.846, 4.442, -5.104], [-9.616, 1.11, -5.104], [-0.0, 4.442, -5.104], [-3.846, 2.221, -4.318], [-5.77, 5.552, -4.318], [0.0, 2.221, -4.318], [-1.923, 5.552, -4.318], [-7.693, 2.221, -4.318], [-9.616, 5.552, -4.318], [-3.846, 2.221, -1.963], [-5.77, 5.552, -1.963], [0.0, 2.221, -1.963], [-1.923, 5.552, -1.963], [-7.693, 2.221, -1.963], [-9.616, 5.552, -1.963], [-1.923, 3.331, -1.178], [-3.846, 6.662, -1.178], [-9.616, 3.331, -1.178], [0.0, 6.662, -1.178], [-5.77, 3.331, -1.178], [-7.693, 6.662, -1.178], [-1.923, 3.331, 1.178], [-3.846, 6.662, 1.178], [-9.616, 3.331, 1.178], [0.0, 6.662, 1.178], [-5.77, 3.331, 1.178], [-7.693, 6.662, 1.178], [0.0, 4.442, 1.963], [-1.923, 1.11, 1.963], [-7.693, 4.442, 1.963], [-9.616, 1.11, 1.963], [-3.846, 4.442, 1.963], [-5.77, 1.11, 1.963], [0.0, 4.442, 4.318], [-1.923, 1.11, 4.318], [-7.693, 4.442, 4.318], [-9.616, 1.11, 4.318], [-3.846, 4.442, 4.318], [-5.77, 1.11, 4.318], [-9.616, 5.552, 5.104], [-0.0, 2.221, 5.104], [-5.77, 5.552, 5.104], [-7.693, 2.221, 5.104], [-1.923, 5.552, 5.104], [-3.846, 2.221, 5.104], [-0.025, 2.24, 7.44], [-1.959, 5.55, 7.446], [-9.6, 5.536, 7.458], [-7.696, 2.209, 7.461], [-3.848, 2.212, 7.471], [-5.762, 5.563, 7.488], [-0.014, 6.662, 8.111], [-5.77, 3.325, 8.245], [-9.629, 3.301, 8.242], [-1.945, 3.347, 8.268], [-7.692, 6.664, 8.292], [-3.841, 0.01, 8.331], [-11.544, 0.002, 10.406], [-5.769, 3.309, 10.598], [-9.664, 3.269, 10.598], [-1.947, 3.358, 10.637], [-7.705, 6.656, 10.672], [-3.818, 0.019, 10.736], [-11.537, 4.505, 11.297], [-7.722, 4.387, 11.306], [-1.807, 1.143, 11.391], [-9.701, 1.028, 11.401], [-3.886, 4.436, 11.466], [-5.77, 1.123, 11.49], [-10.665, 0.386, 13.487], [-11.284, 4.825, 13.562], [-7.887, 4.282, 13.593], [-1.144, 1.538, 13.592], [-3.966, 4.517, 13.804], [-5.639, 1.152, 13.822], [-5.918, 3.385, 14.234], [-9.145, 0.77, 15.142], [-2.27, 0.355, 16.519], [-6.509, 3.775, 16.486], [-0.903, 3.724, 16.642], [-9.504, 5.937, 17.014], [-0.283, 6.07, 17.293], [-2.865, 2.606, 17.396], [-8.822, 3.61, 17.401], [-5.724, 6.303, 17.563], [-5.187, 2.01, 17.531], [-3.577, 5.473, 17.723], [-10.865, 2.44, 17.724], [-6.666, 6.171, 19.714], [-0.735, 6.198, 19.692], [-8.039, 2.967, 19.66], [-2.282, 2.82, 19.769], [-8.65, 5.282, 20.619], [-2.945, 5.441, 20.265], [-0.07, 2.085, 20.205], [-5.852, 2.095, 20.146], [-9.42, 1.274, 20.636], [-3.697, 1.252, 20.792], [-10.899, 4.624, 20.757], [-5.157, 4.607, 20.693], [-6.586, 1.936, 22.78], [-0.805, 1.877, 22.949], [-8.031, 5.234, 23.022], [-2.254, 5.255, 22.876], [-8.875, 1.383, 23.046], [-3.097, 1.267, 23.184], [-0.081, 4.28, 23.072], [-5.831, 4.33, 23.029]]}, "structure_relaxed_in_r2scan": {"lattice_angstrom": [[0.0, 6.662, 0.0], [-11.539, 0.0, 0.0], [1.763, 3.176, 40.528]], "species": ["Se", "Se", "Se", "Se", "Cu", "Cu", "Cu", "Cu", "Se", "Se", "Se", "Se", "Se", "Se", "Si", "Si", "Si", "Si", "Si", "Si", "Si", "Si", "Si", "Si", "Si", "Si", "Si", "Si", "Si", "Si", "Si", "Si", "Si", "Si", "Si", "Si", "Si", "Si", "Si", "Si", "Si", "Si", "Si", "Si", "Si", "Si", "Si", "Si", "Si", "Si", "Si", "Si", "Si", "Si", "Si", "Si", "Si", "Si", "Si", "Si", "Si", "Si", "Si", "Si", "Si", "Si", "Si", "Si", "Si", "Si", "Si", "Si", "Si", "Si", "Si", "Si", "Si", "Si", "Si", "Si", "Si", "Si", "Si", "Si", "Si", "Si", "Si", "Si", "Si", "Si", "Si", "Si", "Si", "Si", "Si", "Si", "Si", "Si", "Si", "Si", "Si", "Si", "Si", "Si", "Si", "Si", "Si", "Si", "Si", "Si", "Si", "Se", "Se", "Se", "Se", "Se", "Si", "Se", "Se", "Se", "Se", "Se", "Cu", "Cu", "Cu", "Cu", "Se", "Se", "Se", "Se", "Se", "Se", "Se", "Cu", "Cu", "Cu", "Cu", "Se", "Se", "Se", "Se", "Se", "Se", "Se", "Se", "Cu", "Cu", "Cu", "Cu"], "cartesian_positions_angstrom": [[-11.289, 0.446, -16.658], [-5.47, 0.568, -16.634], [-1.046, 3.865, -16.61], [-6.974, 3.94, -16.603], [-0.068, 4.498, -14.426], [-7.678, 4.346, -14.276], [-5.675, 1.074, -14.26], [-1.906, 1.203, -13.871], [-9.61, 5.623, -13.738], [-3.846, 2.476, -13.713], [-2.076, 5.571, -13.68], [-11.366, 2.215, -13.688], [-7.763, 2.062, -13.673], [-5.678, 5.47, -13.64], [-9.612, 5.54, -11.444], [-3.846, 2.254, -11.423], [-1.925, 5.58, -11.394], [-11.518, 2.253, -11.398], [-7.684, 2.211, -11.396], [-5.771, 5.558, -11.361], [-11.522, 6.678, -10.629], [-1.916, 3.35, -10.612], [-7.706, 6.659, -10.603], [-3.846, 0.03, -10.607], [-9.597, 3.342, -10.599], [-5.769, 3.334, -10.593], [-11.533, 6.668, -8.263], [-1.916, 3.339, -8.253], [-9.607, 3.338, -8.243], [-3.843, 6.678, -8.248], [-7.696, 6.661, -8.246], [-5.766, 3.331, -8.24], [-11.533, 4.447, -7.463], [-1.915, 1.115, -7.464], [-3.841, 4.447, -7.465], [-9.615, 1.112, -7.461], [-5.771, 1.11, -7.458], [-7.687, 4.442, -7.455], [-5.77, 1.11, -5.104], [-7.693, 4.442, -5.104], [-1.923, 1.11, -5.104], [-3.846, 4.442, -5.104], [-9.616, 1.11, -5.104], [0.0, 4.442, -5.104], [-3.846, 2.221, -4.318], [-5.77, 5.552, -4.318], [0.0, 2.221, -4.318], [-1.923, 5.552, -4.318], [-7.693, 2.221, -4.318], [-9.616, 5.552, -4.318], [-3.846, 2.221, -1.963], [-5.77, 5.552, -1.963], [0.0, 2.221, -1.963], [-1.923, 5.552, -1.963], [-7.693, 2.221, -1.963], [-9.616, 5.552, -1.963], [-1.923, 3.331, -1.178], [-3.846, 6.662, -1.178], [-9.616, 3.331, -1.178], [0.0, 6.662, -1.178], [-5.77, 3.331, -1.178], [-7.693, 6.662, -1.178], [-1.923, 3.331, 1.178], [-3.846, 6.662, 1.178], [-9.616, 3.331, 1.178], [0.0, 6.662, 1.178], [-5.77, 3.331, 1.178], [-7.693, 6.662, 1.178], [0.0, 4.442, 1.963], [-1.923, 1.11, 1.963], [-7.693, 4.442, 1.963], [-9.616, 1.11, 1.963], [-3.846, 4.442, 1.963], [-5.77, 1.11, 1.963], [0.0, 4.442, 4.318], [-1.923, 1.11, 4.318], [-7.693, 4.442, 4.318], [-9.616, 1.11, 4.318], [-3.846, 4.442, 4.318], [-5.77, 1.11, 4.318], [-9.616, 5.552, 5.104], [0.0, 2.221, 5.104], [-5.77, 5.552, 5.104], [-7.693, 2.221, 5.104], [-1.923, 5.552, 5.104], [-3.846, 2.221, 5.104], [-0.024, 2.244, 7.439], [-1.957, 5.552, 7.446], [-9.598, 5.54, 7.459], [-7.696, 2.211, 7.463], [-3.848, 2.214, 7.47], [-5.763, 5.564, 7.49], [-0.014, 6.662, 8.114], [-5.769, 3.324, 8.244], [-9.63, 3.304, 8.237], [-1.944, 3.347, 8.263], [-7.691, 6.665, 8.294], [-3.84, 0.009, 8.324], [-11.539, 0.001, 10.413], [-5.774, 3.307, 10.602], [-9.667, 3.273, 10.591], [-1.946, 3.355, 10.634], [-7.708, 6.652, 10.68], [-3.818, 0.014, 10.729], [-11.536, 4.5, 11.301], [-7.725, 4.383, 11.309], [-1.809, 1.138, 11.387], [-9.694, 1.037, 11.4], [-3.89, 4.429, 11.452], [-5.768, 1.116, 11.481], [-10.653, 0.399, 13.486], [-11.289, 4.842, 13.566], [-7.894, 4.215, 13.596], [-1.132, 1.566, 13.583], [-3.975, 4.515, 13.79], [-5.594, 1.13, 13.811], [-5.905, 3.354, 14.226], [-9.125, 0.771, 15.136], [-2.285, 0.31, 16.52], [-6.476, 3.766, 16.486], [-0.885, 3.679, 16.674], [-9.48, 5.982, 17.035], [-0.265, 6.065, 17.328], [-2.871, 2.539, 17.413], [-8.822, 3.647, 17.397], [-5.698, 6.246, 17.535], [-5.209, 1.986, 17.604], [-3.544, 5.431, 17.778], [-10.86, 2.433, 17.795], [-6.653, 6.181, 19.696], [-0.755, 6.193, 19.692], [-8.039, 2.98, 19.672], [-2.273, 2.804, 19.754], [-8.636, 5.28, 20.612], [-2.944, 5.407, 20.263], [-0.072, 2.087, 20.254], [-5.862, 2.117, 20.204], [-9.415, 1.247, 20.596], [-3.708, 1.248, 20.789], [-10.905, 4.634, 20.763], [-5.163, 4.612, 20.713], [-6.572, 1.993, 22.75], [-0.797, 1.911, 22.881], [-8.047, 5.28, 23.023], [-2.268, 5.277, 22.792], [-8.861, 1.34, 22.995], [-3.094, 1.265, 23.139], [-0.1, 4.303, 23.055], [-5.845, 4.395, 23.046]]}}, {"contact_face": "(001)", "contact_strains_percent": [-0.6, -6.8], "area_angstrom2": 115.3, "formula": "Cu34Se64Si146", "electron_barrier_eV": 0.68, "hole_barrier_eV": 0.44, "interface_energy_J_per_m2": -0.05, "k_mesh": [4, 4, 1], "largest_force_eV_per_angstrom": 0.055, "relaxation_settled": true, "thickest_mixed_layer_angstrom": 0.5, "contact_atoms": 98, "contact_atoms_over_3.6_angstrom_from_the_semiconductors": 78, "structure_from_the_learned_potential": {"lattice_angstrom": [[11.539, 0.0, 0.0], [-5.77, 9.993, 0.0], [2.073, -4.989, 43.653]], "species": ["Cu", "Cu", "Cu", "Cu", "Se", "Se", "Se", "Se", "Se", "Se", "Se", "Se", "Cu", "Cu", "Cu", "Si", "Se", "Cu", "Se", "Se", "Se", "Se", "Se", "Se", "Se", "Cu", "Si", "Si", "Si", "Si", "Si", "Si", "Si", "Si", "Si", "Si", "Si", "Si", "Si", "Si", "Si", "Si", "Si", "Si", "Si", "Si", "Si", "Si", "Si", "Si", "Si", "Si", "Si", "Si", "Si", "Si", "Si", "Si", "Si", "Si", "Si", "Si", "Si", "Si", "Si", "Si", "Si", "Si", "Si", "Si", "Si", "Si", "Si", "Si", "Si", "Si", "Si", "Si", "Si", "Si", "Si", "Si", "Si", "Si", "Si", "Si", "Si", "Si", "Si", "Si", "Si", "Si", "Si", "Si", "Si", "Si", "Si", "Si", "Si", "Si", "Si", "Si", "Si", "Si", "Si", "Si", "Si", "Si", "Si", "Si", "Si", "Si", "Si", "Si", "Si", "Si", "Si", "Si", "Si", "Si", "Si", "Si", "Si", "Si", "Si", "Si", "Si", "Si", "Si", "Si", "Si", "Si", "Si", "Si", "Si", "Si", "Si", "Si", "Si", "Si", "Si", "Si", "Si", "Si", "Si", "Si", "Si", "Si", "Si", "Si", "Si", "Si", "Si", "Si", "Si", "Si", "Si", "Si", "Si", "Si", "Si", "Si", "Si", "Si", "Si", "Si", "Si", "Si", "Si", "Si", "Se", "Se", "Si", "Se", "Se", "Se", "Se", "Se", "Se", "Cu", "Cu", "Cu", "Cu", "Cu", "Se", "Se", "Se", "Se", "Se", "Se", "Se", "Se", "Cu", "Cu", "Cu", "Cu", "Cu", "Cu", "Cu", "Cu", "Se", "Se", "Se", "Se", "Se", "Se", "Se", "Se", "Se", "Se", "Se", "Se", "Se", "Se", "Se", "Se", "Cu", "Cu", "Cu", "Cu", "Cu", "Cu", "Cu", "Cu", "Se", "Se", "Se", "Se", "Se", "Se", "Se", "Se", "Se", "Se", "Se", "Se", "Se", "Se", "Se", "Se", "Cu", "Cu", "Cu", "Cu"], "cartesian_positions_angstrom": [[1.867, 3.31, -17.369], [7.585, 3.314, -17.247], [-3.876, 8.284, -17.139], [1.795, 8.397, -17.05], [3.932, 2.271, -17.01], [3.909, 7.348, -16.865], [-1.758, 7.405, -16.678], [9.671, 2.291, -16.684], [5.435, 4.051, -16.633], [-0.176, 4.119, -16.466], [5.55, 9.0, -16.378], [-0.177, 9.109, -15.935], [6.475, 7.715, -14.637], [9.708, 1.128, -14.533], [5.869, 3.472, -14.362], [-0.037, 4.316, -14.165], [1.885, 5.478, -13.776], [-1.134, 9.65, -13.69], [7.559, 1.949, -13.693], [5.648, 5.732, -13.686], [3.534, 8.868, -13.656], [-1.99, 5.376, -13.68], [4.013, 2.076, -13.658], [-3.467, 9.054, -13.606], [0.202, 2.09, -13.609], [1.205, 9.438, -13.65], [-0.01, 8.938, -11.63], [1.9, 5.543, -11.435], [5.795, 5.614, -11.418], [7.676, 2.187, -11.4], [3.783, 8.92, -11.382], [3.898, 2.218, -11.395], [-3.763, 8.903, -11.365], [-1.889, 5.522, -11.373], [0.03, 2.197, -11.295], [0.008, 6.745, -10.696], [3.836, 6.678, -10.644], [5.79, 3.381, -10.628], [5.78, 9.941, -10.621], [-3.81, 6.673, -10.61], [1.966, 3.336, -10.6], [9.608, 3.304, -10.601], [1.85, 9.977, -10.577], [-1.847, 10.003, -10.572], [0.005, 6.679, -8.307], [3.831, 6.665, -8.274], [5.784, 3.35, -8.264], [5.776, 9.979, -8.257], [-3.828, 6.664, -8.25], [1.937, 3.337, -8.244], [9.622, 3.316, -8.242], [1.909, 9.996, -8.23], [-1.901, 9.999, -8.228], [0.006, 4.457, -7.476], [5.769, 7.759, -7.466], [1.93, 1.108, -7.463], [1.916, 7.774, -7.46], [3.858, 4.452, -7.46], [9.62, 1.095, -7.458], [-1.906, 7.776, -7.458], [7.705, 4.445, -7.456], [5.775, 1.131, -7.448], [7.693, 4.442, -5.104], [5.77, 7.773, -5.104], [9.616, 1.11, -5.104], [0.0, 4.442, -5.104], [-1.923, 7.773, -5.104], [1.923, 1.11, -5.104], [3.846, 4.442, -5.104], [1.923, 7.773, -5.104], [5.77, 1.11, -5.104], [-1.923, 5.552, -4.318], [-3.846, 8.883, -4.318], [0.0, 2.221, -4.318], [1.923, 5.552, -4.318], [0.0, 8.883, -4.318], [3.846, 2.221, -4.318], [5.77, 5.552, -4.318], [3.846, 8.883, -4.318], [7.693, 2.221, -4.318], [-1.923, 5.552, -1.963], [-3.846, 8.883, -1.963], [0.0, 2.221, -1.963], [1.923, 5.552, -1.963], [0.0, 8.883, -1.963], [3.846, 2.221, -1.963], [5.77, 5.552, -1.963], [3.846, 8.883, -1.963], [7.693, 2.221, -1.963], [0.0, 6.662, -1.178], [-1.923, 9.993, -1.178], [1.923, 3.331, -1.178], [3.846, 6.662, -1.178], [1.923, 9.993, -1.178], [5.77, 3.331, -1.178], [-3.846, 6.662, -1.178], [0.0, 0.0, -1.178], [-1.923, 3.331, -1.178], [0.0, 6.662, 1.178], [-1.923, 9.993, 1.178], [1.923, 3.331, 1.178], [3.846, 6.662, 1.178], [1.923, 9.993, 1.178], [5.77, 3.331, 1.178], [-3.846, 6.662, 1.178], [5.77, 9.993, 1.178], [-1.923, 3.331, 1.178], [1.923, 7.773, 1.963], [5.77, 1.11, 1.963], [3.846, 4.442, 1.963], [5.77, 7.773, 1.963], [9.616, 1.11, 1.963], [7.693, 4.442, 1.963], [-1.923, 7.773, 1.963], [1.923, 1.11, 1.963], [0.0, 4.442, 1.963], [1.923, 7.773, 4.318], [5.77, 1.11, 4.318], [3.846, 4.442, 4.318], [5.77, 7.773, 4.318], [9.616, 1.11, 4.318], [7.693, 4.442, 4.318], [-1.923, 7.773, 4.318], [1.923, 1.11, 4.318], [0.0, 4.442, 4.318], [3.846, 8.883, 5.104], [7.693, 2.221, 5.104], [5.77, 5.552, 5.104], [-3.846, 8.883, 5.104], [0.0, 2.221, 5.104], [-1.923, 5.552, 5.104], [0.0, 8.883, 5.104], [3.846, 2.221, 5.104], [1.923, 5.552, 5.104], [1.922, 5.58, 7.444], [3.856, 2.208, 7.448], [7.685, 2.206, 7.447], [-0.025, 2.2, 7.452], [5.762, 5.563, 7.464], [-1.944, 5.543, 7.468], [-0.025, 8.88, 7.473], [3.864, 8.898, 7.474], [-3.842, 8.879, 7.475], [1.911, 3.334, 8.116], [5.778, 3.333, 8.229], [1.911, 9.978, 8.242], [9.593, 3.316, 8.256], [-0.015, 6.649, 8.254], [3.843, 6.684, 8.272], [7.679, 6.66, 8.292], [3.83, 0.009, 8.312], [-5.74, 9.991, 8.317], [1.906, 3.346, 10.414], [5.782, 3.332, 10.573], [1.9, 9.972, 10.593], [9.563, 3.291, 10.616], [-0.037, 6.65, 10.615], [3.842, 6.718, 10.641], [7.674, 6.664, 10.667], [3.826, 0.041, 10.703], [0.052, 0.02, 10.713], [3.814, 4.44, 11.212], [-0.009, 4.377, 11.298], [9.6, 1.048, 11.384], [5.788, 1.128, 11.415], [1.864, 7.766, 11.415], [-1.931, 7.778, 11.432], [7.672, 4.434, 11.462], [1.945, 1.275, 11.502], [5.771, 7.776, 11.531], [3.678, 4.204, 13.468], [0.081, 3.9, 13.571], [2.036, 2.538, 13.6], [9.76, 0.904, 13.64], [5.714, 1.264, 13.685], [-1.965, 7.576, 13.69], [1.719, 7.75, 13.729], [7.797, 4.406, 13.759], [5.806, 7.694, 13.827], [7.839, 2.095, 14.354], [-0.037, 6.25, 14.5], [-0.216, 9.031, 14.518], [5.836, 5.427, 14.595], [3.759, 8.676, 14.733], [2.458, 1.766, 15.656], [-1.164, 5.321, 16.41], [-1.03, 9.848, 16.586], [4.59, 5.119, 16.625], [8.698, 2.026, 16.68], [3.155, 7.016, 16.659], [10.114, 0.088, 16.74], [-2.786, 6.975, 16.775], [0.708, 1.008, 16.968], [0.954, 6.18, 17.006], [6.656, 0.992, 17.168], [6.673, 6.017, 17.178], [3.793, 8.542, 18.706], [-1.956, 8.547, 18.546], [-2.029, 3.427, 18.853], [3.81, 3.687, 19.07], [6.006, 7.675, 18.819], [0.207, 7.612, 18.807], [0.196, 2.615, 18.717], [5.876, 2.624, 18.789], [7.374, 4.444, 18.858], [1.641, 4.484, 18.684], [-4.128, 9.565, 18.72], [1.62, 9.482, 18.929], [4.507, 5.166, 20.883], [-1.284, 5.11, 20.717], [10.267, 0.094, 20.786], [4.468, 0.114, 20.704], [-2.648, 7.008, 20.694], [3.107, 7.032, 20.717], [3.092, 2.003, 20.79], [8.87, 1.974, 20.808], [6.72, 6.058, 20.853], [0.939, 6.013, 20.704], [0.904, 1.061, 20.78], [6.657, 1.057, 20.847], [3.81, 8.527, 22.748], [-1.976, 8.544, 22.654], [-1.979, 3.508, 22.759], [3.786, 3.503, 22.838], [6.017, 7.601, 22.789], [0.218, 7.617, 22.663], [0.225, 2.607, 22.72], [5.988, 2.586, 22.749], [7.376, 4.464, 22.855], [1.608, 4.509, 22.776], [-4.152, 9.498, 22.833], [1.616, 9.486, 22.89], [4.533, 4.995, 24.87], [-1.233, 4.947, 24.771], [10.381, 0.029, 24.816], [4.499, 0.044, 24.703], [-2.675, 6.812, 24.631], [3.109, 6.851, 24.656], [3.089, 1.941, 24.817], [8.891, 1.842, 24.782], [6.609, 6.13, 24.803], [0.844, 6.105, 24.585], [0.83, 1.313, 24.791], [6.648, 1.06, 24.802]]}, "structure_relaxed_in_r2scan": {"lattice_angstrom": [[11.539, 0.0, 0.0], [-5.77, 9.993, 0.0], [2.005, -5.042, 43.701]], "species": ["Cu", "Cu", "Cu", "Cu", "Se", "Se", "Se", "Se", "Se", "Se", "Se", "Se", "Cu", "Cu", "Cu", "Si", "Se", "Cu", "Se", "Se", "Se", "Se", "Se", "Se", "Se", "Cu", "Si", "Si", "Si", "Si", "Si", "Si", "Si", "Si", "Si", "Si", "Si", "Si", "Si", "Si", "Si", "Si", "Si", "Si", "Si", "Si", "Si", "Si", "Si", "Si", "Si", "Si", "Si", "Si", "Si", "Si", "Si", "Si", "Si", "Si", "Si", "Si", "Si", "Si", "Si", "Si", "Si", "Si", "Si", "Si", "Si", "Si", "Si", "Si", "Si", "Si", "Si", "Si", "Si", "Si", "Si", "Si", "Si", "Si", "Si", "Si", "Si", "Si", "Si", "Si", "Si", "Si", "Si", "Si", "Si", "Si", "Si", "Si", "Si", "Si", "Si", "Si", "Si", "Si", "Si", "Si", "Si", "Si", "Si", "Si", "Si", "Si", "Si", "Si", "Si", "Si", "Si", "Si", "Si", "Si", "Si", "Si", "Si", "Si", "Si", "Si", "Si", "Si", "Si", "Si", "Si", "Si", "Si", "Si", "Si", "Si", "Si", "Si", "Si", "Si", "Si", "Si", "Si", "Si", "Si", "Si", "Si", "Si", "Si", "Si", "Si", "Si", "Si", "Si", "Si", "Si", "Si", "Si", "Si", "Si", "Si", "Si", "Si", "Si", "Si", "Si", "Si", "Si", "Si", "Si", "Se", "Se", "Si", "Se", "Se", "Se", "Se", "Se", "Se", "Cu", "Cu", "Cu", "Cu", "Cu", "Se", "Se", "Se", "Se", "Se", "Se", "Se", "Se", "Cu", "Cu", "Cu", "Cu", "Cu", "Cu", "Cu", "Cu", "Se", "Se", "Se", "Se", "Se", "Se", "Se", "Se", "Se", "Se", "Se", "Se", "Se", "Se", "Se", "Se", "Cu", "Cu", "Cu", "Cu", "Cu", "Cu", "Cu", "Cu", "Se", "Se", "Se", "Se", "Se", "Se", "Se", "Se", "Se", "Se", "Se", "Se", "Se", "Se", "Se", "Se", "Cu", "Cu", "Cu", "Cu"], "cartesian_positions_angstrom": [[1.926, 3.331, -17.356], [7.633, 3.36, -17.236], [-3.833, 8.381, -17.199], [1.844, 8.394, -16.977], [4.004, 2.265, -17.042], [4.009, 7.403, -16.86], [-1.75, 7.42, -16.754], [9.716, 2.366, -16.657], [5.46, 4.08, -16.669], [-0.123, 4.156, -16.464], [5.591, 9.132, -16.493], [-0.179, 9.075, -15.954], [5.875, 7.916, -14.43], [9.73, 1.222, -14.486], [5.816, 3.418, -14.402], [-0.02, 4.355, -14.148], [1.906, 5.507, -13.76], [-1.227, 9.562, -13.702], [7.509, 1.876, -13.722], [5.775, 5.68, -13.642], [3.627, 8.95, -13.646], [-1.981, 5.391, -13.677], [3.986, 1.997, -13.653], [-3.622, 8.962, -13.636], [0.236, 2.123, -13.601], [1.172, 9.324, -13.699], [-0.007, 8.896, -11.664], [1.888, 5.54, -11.413], [5.781, 5.594, -11.374], [7.673, 2.157, -11.412], [3.799, 8.928, -11.343], [3.878, 2.187, -11.384], [-3.798, 8.898, -11.369], [-1.894, 5.519, -11.358], [0.024, 2.208, -11.277], [-0.001, 6.737, -10.673], [3.823, 6.672, -10.639], [5.784, 3.348, -10.624], [5.782, 9.957, -10.594], [-3.813, 6.666, -10.596], [1.966, 3.333, -10.591], [9.591, 3.3, -10.612], [1.829, 9.956, -10.578], [-1.84, 9.965, -10.586], [0.001, 6.665, -8.294], [3.83, 6.664, -8.265], [5.78, 3.338, -8.258], [5.774, 9.983, -8.237], [-3.827, 6.659, -8.24], [1.938, 3.331, -8.237], [9.616, 3.308, -8.248], [1.906, 9.986, -8.231], [-1.908, 9.984, -8.238], [0.002, 4.445, -7.478], [5.769, 7.759, -7.469], [1.932, 1.103, -7.462], [1.911, 7.766, -7.458], [3.855, 4.449, -7.462], [9.612, 1.092, -7.458], [-1.906, 7.769, -7.454], [7.703, 4.437, -7.458], [5.769, 1.119, -7.451], [7.693, 4.442, -5.104], [5.77, 7.773, -5.104], [9.616, 1.11, -5.104], [0.0, 4.442, -5.104], [-1.923, 7.773, -5.104], [1.923, 1.11, -5.104], [3.846, 4.442, -5.104], [1.923, 7.773, -5.104], [5.77, 1.11, -5.104], [-1.923, 5.552, -4.318], [-3.846, 8.883, -4.318], [0.0, 2.221, -4.318], [1.923, 5.552, -4.318], [0.0, 8.883, -4.318], [3.846, 2.221, -4.318], [5.77, 5.552, -4.318], [3.846, 8.883, -4.318], [7.693, 2.221, -4.318], [-1.923, 5.552, -1.963], [-3.846, 8.883, -1.963], [0.0, 2.221, -1.963], [1.923, 5.552, -1.963], [0.0, 8.883, -1.963], [3.846, 2.221, -1.963], [5.77, 5.552, -1.963], [3.846, 8.883, -1.963], [7.693, 2.221, -1.963], [0.0, 6.662, -1.178], [-1.923, 9.993, -1.178], [1.923, 3.331, -1.178], [3.846, 6.662, -1.178], [1.923, 9.993, -1.178], [5.77, 3.331, -1.178], [-3.846, 6.662, -1.178], [0.0, 0.0, -1.178], [-1.923, 3.331, -1.178], [0.0, 6.662, 1.178], [-1.923, 9.993, 1.178], [1.923, 3.331, 1.178], [3.846, 6.662, 1.178], [1.923, 9.993, 1.178], [5.77, 3.331, 1.178], [-3.846, 6.662, 1.178], [5.77, 9.993, 1.178], [-1.923, 3.331, 1.178], [1.923, 7.773, 1.963], [5.77, 1.11, 1.963], [3.846, 4.442, 1.963], [5.77, 7.773, 1.963], [9.616, 1.11, 1.963], [7.693, 4.442, 1.963], [-1.923, 7.773, 1.963], [1.923, 1.11, 1.963], [0.0, 4.442, 1.963], [1.923, 7.773, 4.318], [5.77, 1.11, 4.318], [3.846, 4.442, 4.318], [5.77, 7.773, 4.318], [9.616, 1.11, 4.318], [7.693, 4.442, 4.318], [-1.923, 7.773, 4.318], [1.923, 1.11, 4.318], [0.0, 4.442, 4.318], [3.846, 8.883, 5.104], [7.693, 2.221, 5.104], [5.77, 5.552, 5.104], [-3.846, 8.883, 5.104], [0.0, 2.221, 5.104], [-1.923, 5.552, 5.104], [0.0, 8.883, 5.104], [3.846, 2.221, 5.104], [1.923, 5.552, 5.104], [1.924, 5.58, 7.443], [3.86, 2.208, 7.448], [7.684, 2.208, 7.447], [-0.024, 2.202, 7.451], [5.762, 5.564, 7.465], [-1.945, 5.545, 7.469], [-0.026, 8.879, 7.472], [3.863, 8.901, 7.472], [-3.842, 8.882, 7.476], [1.914, 3.336, 8.11], [5.78, 3.336, 8.228], [1.908, 9.98, 8.232], [9.592, 3.317, 8.248], [-0.014, 6.648, 8.244], [3.843, 6.688, 8.26], [7.678, 6.663, 8.287], [3.832, 0.01, 8.309], [-5.742, 9.994, 8.31], [1.92, 3.343, 10.406], [5.785, 3.342, 10.576], [1.901, 9.98, 10.582], [9.574, 3.3, 10.609], [-0.036, 6.646, 10.604], [3.849, 6.718, 10.625], [7.674, 6.671, 10.662], [3.828, 0.051, 10.699], [0.06, 0.032, 10.702], [3.818, 4.451, 11.211], [0.008, 4.379, 11.283], [9.6, 1.051, 11.367], [5.795, 1.134, 11.415], [1.867, 7.772, 11.387], [-1.92, 7.781, 11.422], [7.681, 4.435, 11.46], [1.948, 1.276, 11.506], [5.763, 7.787, 11.514], [3.609, 4.281, 13.472], [0.07, 3.888, 13.561], [2.028, 2.531, 13.606], [9.676, 0.902, 13.638], [5.663, 1.266, 13.697], [-1.948, 7.538, 13.682], [1.709, 7.762, 13.708], [7.789, 4.41, 13.761], [5.774, 7.693, 13.804], [7.774, 2.099, 14.395], [-0.017, 6.247, 14.492], [-0.198, 9.025, 14.526], [5.809, 5.403, 14.556], [3.739, 8.69, 14.709], [2.482, 1.712, 15.618], [-1.149, 5.33, 16.403], [-0.956, 9.751, 16.63], [4.615, 5.178, 16.602], [8.733, 2.001, 16.723], [3.152, 7.048, 16.624], [10.133, 0.077, 16.74], [-2.76, 6.984, 16.81], [0.728, 1.034, 16.97], [0.971, 6.162, 17.003], [6.707, 0.956, 17.126], [6.698, 6.033, 17.147], [3.811, 8.543, 18.718], [-1.933, 8.516, 18.637], [-2.022, 3.43, 18.919], [3.808, 3.639, 19.184], [6.027, 7.686, 18.817], [0.247, 7.593, 18.845], [0.208, 2.62, 18.718], [5.868, 2.62, 18.742], [7.365, 4.434, 18.831], [1.67, 4.472, 18.691], [-4.11, 9.577, 18.748], [1.637, 9.487, 18.971], [4.516, 5.194, 20.938], [-1.277, 5.12, 20.735], [10.291, 0.111, 20.784], [4.479, 0.098, 20.737], [-2.644, 7.009, 20.717], [3.119, 7.063, 20.703], [3.11, 1.995, 20.87], [8.863, 1.972, 20.836], [6.726, 6.066, 20.779], [0.968, 5.997, 20.687], [0.922, 1.076, 20.754], [6.659, 1.042, 20.827], [3.838, 8.559, 22.763], [-1.968, 8.581, 22.723], [-1.983, 3.518, 22.833], [3.794, 3.511, 22.956], [6.028, 7.61, 22.825], [0.233, 7.636, 22.669], [0.227, 2.646, 22.708], [5.989, 2.58, 22.742], [7.367, 4.459, 22.855], [1.618, 4.541, 22.775], [-4.166, 9.529, 22.874], [1.632, 9.49, 22.937], [4.518, 4.973, 24.952], [-1.241, 4.977, 24.79], [10.353, 0.01, 24.829], [4.504, 0.028, 24.756], [-2.689, 6.838, 24.609], [3.131, 6.856, 24.673], [3.094, 1.932, 24.878], [8.887, 1.846, 24.804], [6.618, 6.089, 24.808], [0.856, 6.108, 24.571], [0.847, 1.23, 24.733], [6.65, 1.04, 24.808]]}}], "notes_on_the_results": {"notes": ["a negative interface energy may mean that the two crystals gain by reacting, or may come from where a free chemical potential was put in its range. The barrier is that of the arrangements found, and another search could give a different one"]}, "run_times": ["structure search with the learned potential PET-MAD, 4 runs (130 to 244 atoms): 509 to 1,043 s each on 16 vCPUs (AMD EPYC, Intel Xeon).", "r²SCAN relaxation in our DFT code (244 atoms): 405 s on 60 vCPUs (AMD EPYC).", "r²SCAN single point in our DFT code (244 atoms): 1,425 s on 60 vCPUs (AMD EPYC).", "structure search with the learned potential PET-MAD (149 atoms): 808 s on 16 vCPUs (Intel Xeon).", "r²SCAN relaxation of a contact's cell in our DFT code (149 atoms): 118 s on 16 vCPUs (Intel Xeon).", "r²SCAN single point of a contact's cell in our DFT code (149 atoms): 106 s on 16 vCPUs (AMD EPYC).", "r²SCAN single point of the bulk semiconductor in our DFT code (2 atoms): 6 s on 16 vCPUs (AMD EPYC).", "r²SCAN single points of the bulk references in our DFT code (2 atoms): 4 s on 16 vCPUs (AMD EPYC).", "r²SCAN single points of the bulk references in our DFT code, 3 runs (1 to 6 atoms): 4 to 7 s each on 8 vCPUs (AMD EPYC, Intel Xeon)."]}